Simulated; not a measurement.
{"material": "Cu(001) on CaWO₄(112) (scheelite structure)", "family": "metal films on oxides and halides", "design": {"metal": "Cu(001)", "substrate": "CaWO4(112)"}, "interface": "Cu(001) on CaWO₄(112) (scheelite structure)", "metal_structure": "fcc", "model": "A clean film on a clean face, at 0 K. It is strained to a common cell with at least six of its atoms to a layer, and never to a smaller one or a multiple of that, even where the two lattices match, so it usually meets the face at many different sites. The work of adhesion is the work to part them, or twice the metal's surface energy if that is less. The contact angle follows from it by the Young–Dupré equation.", "method": "r²SCAN+rVV10 with PAW at 450 eV, in the DFT code. The learned potential PET-MAD searched for the face's reconstruction and the film's placing, and DFT relaxed the lowest that it found, with the ceramic's lower half held and the film's outer layers rigid. There is no dipole correction. Each material's crystal and surface energy, and an insulator's band edges, were calculated once beforehand, and aren't among this design's timed runs.", "check_against_measurements": {"summary": "The work of adhesion was compared with published wetting, mostly read at second hand (Harding 1970, Ogino 1973, Li 1992, Gladkikh 2015, and others). Nearly all is of liquid drops, whose works were divided by 0.78, the median ratio of the liquids' measured tensions to the calculated surface energies. On 46 pairs, changes were 0.73 J/m² off, against 0.84 for predicting none, but changes of substrate alone were no better than predicting none, and Fe, Co and Ni on silica came out about 1 J/m² too low. So the least change is supported only for a change of metal. A single contact angle, fitted to all pairs, does better, at 0.60. Pairs that reacted in the laboratory were left out, though some are allowed here, such as Ti on MgO. The angle was not scored, and the height and the barrier are unchecked. Three pairs that were found later, on Y₂O₃ and BaTiO₃, were missed by 0.4 to 0.6 J/m², and leave those figures nearly as they are. Only 16 of the listed crystals were compared, so the rest are unchecked, as are films of Sb, Bi and compounds.", "properties": {"work of adhesion": {"bar": "missed, with an error in a change of 0.73 J/m² where at most 0.45 was allowed, and 73% of signs right where 80% were needed", "least_change_taken_as_resolved": "0.8 J/m²"}}, "failed": {"a work of adhesion's change between two substrates": "an error in a change of 0.68 J/m², against a bar of 0.45 and 0.60 for predicting no change"}}, "warnings": ["There is no Hubbard U, and no spin unless the metal is a magnet, so electrons that pass to the oxide's cations are poorly described."], "work_of_adhesion_J_per_m2": 0.76, "work_to_part_J_per_m2": 0.76, "work_to_part_before_sides_relax_J_per_m2": 0.93, "work_to_part_by_PET_MAD_J_per_m2": 0.48, "given_back_as_sides_relax_J_per_m2": {"film": 0.04, "ceramic": 0.13}, "contact_angle_degrees": 129, "metal_surface_energy_J_per_m2": 2.02, "ceramic_surface_energy_mean_of_both_faces_J_per_m2": 0.85, "first_layer_above_highest_ceramic_atom_angstrom": 1.49, "first_layer_to_nearest_ceramic_atom": {"Cu–O": {"least_angstrom": 1.96, "mean_angstrom": 2.71, "film_atoms": 8, "film_atoms_near_the_least": 2, "near_means_within_angstrom": 0.35}, "Cu–Ca": {"least_angstrom": 3.22, "mean_angstrom": 3.73, "film_atoms": 8, "film_atoms_near_the_least": 3, "near_means_within_angstrom": 0.35}, "Cu–W": {"least_angstrom": 3.3, "mean_angstrom": 3.84, "film_atoms": 8, "film_atoms_near_the_least": 3, "near_means_within_angstrom": 0.35}}, "in_the_top_angstrom_of_a_cell_of_the_bare_face": "2 O", "area_angstrom2": 49.7, "film_principal_strains": [0.0359, -0.0548], "angle_as_laid_between_film_shortest_in_plane_bond_and_face_shortest_repeat_degrees": 47.6, "k_mesh": [4, 4, 1], "electron_barrier_with_HSE06_edges_eV": 1.29, "ceramic_HSE06_gap_on_its_mesh_eV": 5.69, "barrier_range_over_the_middle_atoms_eV": 0.47, "barrier_definition": "The bulk's HSE06 conduction edge, lined up on the electrostatic potential at the slab's middle atoms, less the slab's r²SCAN+rVV10 Fermi level. The range is the span of those atoms' line-ups. That span is between single sites of a thin, relaxed slab, and isn't the mean's error. In 173 test designs the innermost atoms alone moved the mean by at most about 0.25 eV.", "bulk_HSE06_and_r2SCAN_edges_seconds_on_16_CPUs": 57, "crystals": ["CaWO₄ is indexed in I41/a, with a = 5.217 Å, c = 11.261 Å, as DFT relaxed it. It started from the Crystallography Open Database's entry 9009627, which PET-MAD relaxed first."], "structure_relaxed_by_PET_MAD": {"cell_angstrom": [[0.0, 6.731, 0.0], [-7.377, 0.0, 0.0], [0.0, 0.0, 27.471]], "elements": ["O", "O", "O", "O", "Ca", "W", "Ca", "W", "O", "O", "O", "O", "O", "O", "O", "O", "Ca", "Ca", "W", "W", "O", "O", "O", "O", "O", "O", "O", "O", "Ca", "Ca", "W", "W", "O", "O", "O", "O", "Cu", "Cu", "Cu", "Cu", "Cu", "Cu", "Cu", "Cu", "Cu", "Cu", "Cu", "Cu", "Cu", "Cu", "Cu", "Cu", "Cu", "Cu", "Cu", "Cu", "Cu", "Cu", "Cu", "Cu", "Cu", "Cu", "Cu", "Cu", "Cu", "Cu", "Cu", "Cu"], "positions_angstrom": [[-1.74, 5.876, 5.5], [-1.425, 2.145, 6.403], [-7.004, 4.365, 6.609], [-5.85, 1.758, 6.784], [-3.603, 2.586, 7.294], [-7.329, 2.727, 7.193], [-5.668, 6.169, 7.32], [-1.892, 6.065, 7.193], [-3.421, 0.295, 7.413], [-2.31, 4.451, 7.883], [-0.388, 0.026, 7.971], [-5.164, 4.043, 8.538], [-0.259, 2.728, 8.974], [-5.17, 0.037, 9.501], [-3.374, 2.286, 9.596], [-2.223, 6.41, 10.017], [-1.844, 4.033, 10.288], [0.0, 0.667, 10.288], [-5.533, 4.033, 10.288], [-3.689, 0.667, 10.288], [-6.968, 5.044, 10.691], [-5.853, 2.44, 11.039], [-4.077, 4.638, 11.125], [-1.501, 2.009, 11.661], [-4.034, 0.654, 12.047], [-1.481, 4.697, 12.552], [-6.914, 0.256, 12.771], [-5.816, 4.418, 13.276], [-5.522, 2.099, 13.384], [-3.603, 5.324, 13.377], [-1.836, 2.033, 13.418], [-7.354, 5.346, 13.307], [-3.326, 2.985, 13.752], [-2.166, 0.4, 13.989], [-0.363, 2.641, 14.254], [-0.383, 5.414, 15.027], [-5.168, 7.939, 16.537], [-3.489, 6.179, 16.581], [-9.064, 7.88, 16.576], [-7.028, 6.374, 16.582], [-5.282, 4.518, 16.546], [-3.424, 9.658, 16.468], [-8.938, 4.58, 16.524], [-7.125, 9.445, 16.398], [-5.275, 9.601, 18.33], [-3.414, 7.938, 18.349], [-8.947, 9.615, 18.3], [-7.116, 7.949, 18.354], [-5.28, 6.234, 18.357], [-3.403, 4.532, 18.341], [-8.943, 6.226, 18.368], [-7.103, 4.518, 18.316], [-5.26, 7.919, 20.191], [-3.416, 6.236, 20.191], [-8.949, 7.919, 20.191], [-7.105, 6.236, 20.191], [-5.26, 4.553, 20.191], [-3.416, 9.602, 20.191], [-8.949, 4.553, 20.191], [-7.105, 9.602, 20.191], [-5.26, 9.602, 21.972], [-3.416, 7.919, 21.972], [-8.949, 9.602, 21.972], [-7.105, 7.919, 21.972], [-5.26, 6.236, 21.972], [-3.416, 4.553, 21.972], [-8.949, 6.236, 21.972], [-7.105, 4.553, 21.972]]}, "structure_relaxed_by_DFT": {"cell_angstrom": [[0.0, 6.731, 0.0], [-7.377, 0.0, 0.0], [0.0, 0.0, 27.471]], "elements": ["O", "O", "O", "O", "Ca", "W", "Ca", "W", "O", "O", "O", "O", "O", "O", "O", "O", "Ca", "Ca", "W", "W", "O", "O", "O", "O", "O", "O", "O", "O", "Ca", "Ca", "W", "W", "O", "O", "O", "O", "Cu", "Cu", "Cu", "Cu", "Cu", "Cu", "Cu", "Cu", "Cu", "Cu", "Cu", "Cu", "Cu", "Cu", "Cu", "Cu", "Cu", "Cu", "Cu", "Cu", "Cu", "Cu", "Cu", "Cu", "Cu", "Cu", "Cu", "Cu", "Cu", "Cu", "Cu", "Cu"], "positions_angstrom": [[-1.74, 5.876, 5.5], [-1.425, 2.145, 6.403], [-7.004, 4.365, 6.609], [-5.85, 1.758, 6.784], [-3.603, 2.586, 7.294], [-7.329, 2.727, 7.193], [-5.668, 6.169, 7.32], [-1.892, 6.065, 7.193], [-3.421, 0.295, 7.413], [-2.31, 4.451, 7.883], [-0.388, 0.026, 7.971], [-5.164, 4.043, 8.538], [-0.259, 2.728, 8.974], [-5.17, 0.037, 9.501], [-3.374, 2.286, 9.596], [-2.223, 6.41, 10.017], [-1.844, 4.033, 10.288], [0.0, 0.667, 10.288], [-5.533, 4.033, 10.288], [-3.689, 0.667, 10.288], [-6.985, 5.036, 10.635], [-5.833, 2.423, 11.003], [-4.072, 4.669, 11.091], [-1.539, 1.986, 11.577], [-4.028, 0.663, 12.044], [-1.504, 4.694, 12.503], [-6.936, 0.245, 12.722], [-5.83, 4.398, 13.175], [-5.547, 2.081, 13.415], [-3.605, 5.307, 13.378], [-1.852, 2.016, 13.349], [-7.372, 5.327, 13.269], [-3.337, 2.974, 13.709], [-2.143, 0.384, 13.962], [-0.383, 2.659, 14.152], [-0.371, 5.379, 14.992], [-5.184, 7.969, 16.5], [-3.502, 6.213, 16.511], [-9.035, 7.892, 16.531], [-6.992, 6.364, 16.512], [-5.248, 4.518, 16.503], [-3.412, 9.647, 16.431], [-8.971, 4.591, 16.48], [-7.111, 9.491, 16.412], [-5.273, 9.614, 18.285], [-3.412, 7.939, 18.292], [-8.942, 9.621, 18.247], [-7.115, 7.937, 18.297], [-5.271, 6.241, 18.301], [-3.398, 4.549, 18.278], [-8.943, 6.236, 18.297], [-7.101, 4.542, 18.252], [-5.261, 7.926, 20.114], [-3.416, 6.243, 20.114], [-8.949, 7.926, 20.114], [-7.105, 6.243, 20.114], [-5.261, 4.56, 20.114], [-3.416, 9.608, 20.114], [-8.949, 4.56, 20.114], [-7.105, 9.608, 20.114], [-5.261, 9.608, 21.894], [-3.416, 7.926, 21.894], [-8.949, 9.608, 21.894], [-7.105, 7.926, 21.894], [-5.261, 6.243, 21.894], [-3.416, 4.56, 21.894], [-8.949, 6.243, 21.894], [-7.105, 4.56, 21.894]]}, "run_times": ["search of a film's placings with PET-MAD (68 atoms): 144 s on 16 vCPUs (AMD EPYC).", "r²SCAN+rVV10 relaxation of a slab, 5 runs (32 to 68 atoms): 24 to 205 s each on 16 vCPUs (AMD EPYC, Intel Xeon).", "r²SCAN+rVV10 levels of a slab (68 atoms): 53 s on 16 vCPUs (AMD EPYC)."]}